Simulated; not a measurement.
{"material": "amorphous In₄₀Zn₃₇Zr₂₃ oxide", "nominal_atomic_percent": {"In": 16.46, "O": 58.85, "Zn": 15.23, "Zr": 9.47}, "how_its_cells_were_made": "The learned potential PET-MAD-S 1.6 cooled 6 melts of about 98 atoms (starting temperature 3800 to 4200 K) at 84 to 250 K/ps, with its pressure corrected to DFT's, to 45% of their starting temperature, and then to 300 K in a few ps. VASP, in r²SCAN+rVV10 without spin, then relaxed each glass's atoms and volume at 0 K. Springs kept the hot anions from pairing. So fast a quench leaves more disorder than a real glass has, and the composition may really crystallise or unmix.", "cell": "Number 2 of 6. One cell's values scatter about the glass's.", "atoms_in_the_cell": {"In": 16, "O": 59, "Zn": 15, "Zr": 10}, "structure": {"method": "A learned potential's quench, last relaxed in r²SCAN+rVV10 by our DFT code.", "cubic_cell_side_angstrom": 10.848, "positions_angstrom": {"In": [[3.7, 1.58, 5.09], [2.24, 10.79, 0.47], [3.4, 1.92, 8.92], [6.69, 7.41, 7.71], [1.42, 3.64, 6.1], [6.13, 1.83, 7.33], [9.21, 4.29, 7.09], [7.91, 10.19, 2.31], [6.2, 4.61, 9.3], [3.46, 6.14, 8.29], [9.48, 9.76, 10.19], [3.4, 9.39, 6.81], [0.57, 0.95, 7.6], [10.54, 8.37, 2.13], [9.91, 1.92, 1.83], [3.07, 4.88, 0.2]], "O": [[6.69, 0.74, 9.13], [3.78, 1.48, 2.8], [0.25, 7.66, 5.55], [9.52, 0.5, 8.71], [7.3, 0.53, 6.1], [6.71, 3.16, 0.04], [5.6, 3.68, 2.56], [1.34, 10.06, 6.62], [3.46, 2.93, 0.64], [4.35, 0.7, 10.63], [2.12, 6.9, 0.48], [8.22, 6.13, 4.2], [1.07, 4.13, 0.67], [6.35, 9.15, 3.34], [2.7, 4.91, 2.41], [1.48, 1.4, 9.54], [4.95, 3.15, 8.47], [6.96, 8.07, 5.66], [5.75, 8.74, 0.2], [4.89, 8.49, 8.04], [0.19, 3.29, 3.1], [2.47, 3.07, 4.41], [2.4, 4.4, 9.08], [4.4, 0.26, 7.82], [5.43, 5.7, 7.59], [9.78, 2.78, 10.68], [9.28, 0.56, 3.42], [10.22, 5.05, 8.96], [7.45, 9.11, 8.84], [1.1, 1.24, 1.62], [3.21, 9.24, 10.14], [2.49, 1.95, 6.88], [8.7, 8.64, 0.99], [4.57, 6.07, 10.26], [3.39, 9.51, 1.96], [4.41, 10.48, 4.99], [10.53, 1.1, 5.65], [8.57, 6.37, 7.13], [8.5, 3.48, 2.48], [9.43, 9.34, 6.4], [1.02, 9.44, 3.43], [3.32, 7.97, 5.25], [2.13, 7.68, 7.97], [10.41, 8.19, 9.1], [5.35, 2.81, 5.61], [9.2, 8.84, 3.78], [10.45, 6.34, 2.69], [10.62, 4.88, 5.53], [7.02, 6.31, 1.84], [8.34, 3.47, 5.19], [6.3, 0.66, 2.13], [0.03, 3.0, 7.62], [2.82, 5.22, 6.38], [8.66, 0.53, 0.58], [5.58, 5.47, 4.6], [0.52, 9.43, 0.43], [7.42, 6.31, 9.62], [4.54, 7.1, 2.57], [7.75, 3.22, 8.22]], "Zn": [[4.81, 10.47, 2.9], [7.17, 4.45, 1.51], [1.91, 6.78, 5.73], [6.62, 3.65, 4.27], [1.06, 5.75, 1.76], [2.83, 8.82, 3.68], [8.23, 10.34, 7.53], [4.7, 4.61, 6.13], [7.24, 7.47, 0.32], [0.35, 8.49, 7.36], [4.34, 5.16, 3.17], [8.73, 1.58, 5.06], [9.27, 6.65, 9.06], [6.31, 9.88, 5.25], [1.45, 8.14, 9.9]], "Zr": [[4.02, 7.89, 0.77], [8.19, 1.9, 9.85], [9.08, 7.45, 5.44], [2.11, 2.84, 2.4], [6.4, 7.09, 3.61], [5.35, 9.99, 9.43], [10.6, 10.11, 4.84], [9.65, 4.64, 3.7], [5.19, 2.06, 1.28], [0.5, 3.61, 9.65]]}}, "density": {"method": "The volume that VASP's r²SCAN+rVV10 gave after the learned potential's quench.", "known_error": "It was 4% from the measured density (root mean square) in 45 oxide glasses and dense films.", "g_per_cm3": 6.08}, "thermal_conductivity": {"method": "Calculated by the harmonic theory of Allen and Feldman, in r²SCAN+rVV10 without spin, by our plane-wave PAW DFT code. That relaxed the cell's atoms again at its volume, to 0.003 eV/Å, and found its force constants by perturbation theory, at 500 eV and Γ. They were interpolated to 4×4×4 wavevectors, with the long-ranged forces of the Born charges. A mode's diffusivity sums its couplings to the others by the heat flux, and we gave that sum's delta function a Gaussian's standard deviation of 0.99 meV, which is four spacings of the lower half of the modes. The modes have Bose–Einstein statistics, and the structure is frozen at every temperature. Anharmonicity, the long free paths of sound waves, any electrons' heat and a film's interfaces are left out.", "known_error": "It usually reads low, and it failed its check on films. For about 55 bulk oxide glasses at room temperature, it gave a median 0.8 of the measured value, and 0.65 to 1.1 for eight in ten. About a quarter of those were measured as diffusivities, which we multiplied by our own heat capacities. For 19 oxide and nitride films the median was 0.8 too, but that range was 0.5 to 1.6, and it predicted the changes between one laboratory's films no better than assuming none. In–Zn and In–Ga–Zn oxides read 0.45 to 0.75, and no oxide of Hf or Zr could be checked. Other temperatures are nearly unchecked, and the cold values can be much lower still, as Si₃N₄'s was at 100 K.", "at_300_k_w_per_m_k": 0.854, "along_x_y_and_z_at_300_k_w_per_m_k": [0.872, 0.868, 0.821], "by_temperature_w_per_m_k": {"100 K": 0.468, "150 K": 0.626, "200 K": 0.732, "250 K": 0.804, "300 K": 0.854, "400 K": 0.912, "500 K": 0.943, "600 K": 0.961}}, "dielectric_response": {"method": "Perturbation theory in r²SCAN+rVV10 by our DFT code, on a shifted 2×2×2 mesh, with the ions' part from the harmonic modes at Γ. One soft mode can dominate that part in a cell.", "known_error": "These weren't themselves checked against measurements. In 356 oxide cells both constants were a median 2% above those of a method in VASP, whose static constant erred by about 25% against measured oxides. That one was 1.6 to 1.8 times too high for five of nine films with much La or Zr, and only 0.4 to 0.6 of the four highest measured constants, those of Nb₂O₅, SrTa₂O₆, LaLuO₃ and a bismuth borate.", "electronic_dielectric_constant": 4.38, "static_dielectric_constant": 18.9, "mean_born_charges_e": {"In": 3.33, "O": -2.3, "Zn": 2.12, "Zr": 5.1}}, "notes_on_the_results": {"remarks": ["1 of the 6 melts showed Bragg peaks at first, and ended amorphous only when cooled again, faster."]}, "run_times": ["r²SCAN+rVV10 relaxation, perturbation theory with a field and Allen–Feldman sums in our DFT code (100 atoms): 507 s on 16 vCPUs (AMD EPYC)."]}